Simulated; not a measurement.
{"formula": "HfTe2", "space_group": "P6_3mc", "property": "optical response and colour of a metal", "method": {"name": "r²SCAN+rVV10", "program": "dft", "known_error": "In our tests on 21 metals, its reflectance near 633 nm missed the measured one by 4 percentage points in the median, but by 19 to 28 in copper, TiN and AuAl₂, and in an earlier test by 38 in VN."}, "notes": ["The spectrum is that of independent particles, without local fields or spin–orbit coupling. The free electrons' damping isn't calculated, but taken as 0.1 eV. The transitions between bands are smeared by 0.1 eV, and their lifetimes, which would smooth peaks and dips, are left out.", "Local fields would change ε most for light polarised perpendicular to its layers."], "caution": "Some of these results are doubtful; see the notes after them.", "values": {"unscreened_plasma_energy_of_free_electrons_eV": null, "polarisation_of_plasmon_and_onset": "none, as they are those of the mean ε", "lowest_plasmon_eV": null, "interband_onset_eV": 0.83, "reflectance_percent": {"450 nm": 22, "550 nm": 44, "633 nm": 54, "650 nm": 55}, "permittivity_at_633_nm": {"ε1": -2.9, "ε2": 12}, "dip_in_reflectance": {"wavelength_nm": 450, "reflectance_percent": 22}, "interband_ε2": {"0.5 eV": 0.02, "0.75 eV": 0.15, "1 eV": 6.7, "1.25 eV": 12, "1.5 eV": 28, "2 eV": 11, "3 eV": 4.4, "5 eV": 8.3}, "plasmonic_quality_−ε1/ε2_at_633_nm": 0.24, "colour_CIELAB": {"L*": 72, "a*": 3, "b*": 28, "C*": 28}, "sunlight_absorbed_by_an_opaque_piece_percent": 57, "daylight_through_a_10_nm_film_percent": 45, "width_of_hyperbolic_range_eV": 0.0, "absorption_of_a_small_sphere_in_water_um2_per_um3": {"400 to 700 nm": 19, "700 to 1350 nm": 2.3}, "mean_interband_ε2_from_800_to_2500_nm": 8.9}, "structure": {"cell": {"a": 3.977, "c": 13.742}, "sites": [["Hf", "2b", "1/3", "2/3", 0], ["Te", "2a", 0, 0, 0.1273], ["Te", "2b", "1/3", "2/3", 0.3734]], "relaxed_in": "r²SCAN+rVV10", "starting_structure": "a calculated one from the Open Quantum Materials Database"}, "ground_state": {"method": "r²SCAN+rVV10", "program": "dft", "energy_above_hull_meV_per_atom": 7, "magnetic_order": "none"}, "notes_on_the_results": {"notes": ["A reflectance is a flat surface's at normal incidence, and the colour is that of its mirror reflection in daylight. They and ε are means over polarisations. The film is free-standing, and the sunlight is AM1.5G. The sphere is far smaller than the wavelength, and a value for a range is a mean over photon energy. The dip is the lowest clear local minimum from 390 to 750 nm, and its place is only rough.", "The crystal is so anisotropic that the film is calculated from the whole tensor of ε, and not from its mean. The film's value is the daylight that passes through flat grains which are much wider than the wavelength, averaged over all their orientations, for unpolarised light that falls face on. A single crystal 10 nm thick would pass 42 to 49%, depending on its orientation. A film whose grains are far smaller than its thickness would pass 46%, by Bruggeman's effective medium. We haven't tested either model of the grains against a measured film, and grains of a size between them can give a value outside both.", "In this method it is a semimetal, whose few free carriers depend on how the Fermi level is smeared. Their plasma energy comes out about 1.0 eV (1.2 across c and 0.3 along c), which is too rough to count as a value, and the plasmon gets none either.", "Up to 8 eV, the mean ε₂ of the transitions between bands has local peaks of 30 at 1.6 eV and 13 at 4.5 eV. It first reaches 1 at 0.83 eV.", "At 633 nm, by axis, ε is −9.4 + 14i across c and 10 + 7.1i along c. Depending on the polarisation, it reflects 64% across c and 33% along c, a contrast of 31 points.", "Between 0.5 and 5 eV, a small sphere of it in water absorbs with its most prominent peak at 2.40 eV, where its cross-section for each volume is 33 μm² per μm³ and ε is −1.7 + 5.0i for the polarisation that absorbs most. By 5 eV that cross-section has risen further, to 43. The sphere's plasmon needs ε₁ near −3.5 and a small ε₂.", "From 1.66 eV to 2.52 eV, ε₁ is negative for one polarisation and positive for another, and that is the widest of several such stretches. But to count as hyperbolic it has to be larger in size than ε₂ in both, and no such range is 0.05 eV wide. Within that stretch it comes nearest at 2.04 eV, where ε is −7.5 + 11i across c and 9.4 + 7.0i along c.", "The remaining notes are on the crystal's structure and ground state.", "The crystal's relaxation began in space group Cmc2_1 with 6 atoms in the primitive cell, and ended within 0.03 Å of the higher symmetry of space group P6_3mc.", "The crystal lies 7 meV per atom above another structure of this formula, one from the Materials Project in space group P-3m1.", "The ground state's bands, in r²SCAN+rVV10, touch or overlap only slightly, and that functional can close a real gap."]}, "run_times": {"this_property": ["r²SCAN+rVV10 single point with independent-particle optics (6 atoms, 432 k-points, 119 bands, k·p interpolation between the k-points): 2.8 min on 4 vCPUs (AMD EPYC)."]}}